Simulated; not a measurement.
{"formula": "CsRb2I2Br", "space_group": "I4/mmm", "property": "electric field gradients and quadrupole couplings", "method": {"name": "r²SCAN+rVV10", "program": "dft", "known_error": "In our tests on 74 crystals, 83 quadrupole couplings of various elements lay typically 10% from the measured ones, and within 25% four times in five, though small ones can be far off."}, "notes": ["The gradients are for atoms at rest. Vzz is the tensor's principal value of largest size. A coupling is the size of eQVzz/h, for the isotope's tabulated quadrupole moment Q (Stone, IAEA, INDC(NDS)-0833, 2021).", "Spin–orbit coupling is left out, which can move the gradients at and beside I. In our tests it moved some heavy elements' by next to nothing, and Bi's in Bi₂Se₃ by over half.", "The remaining notes are on the crystal's structure and ground state.", "The gap of a halide in r²SCAN+rVV10 is typically 25 to 35% too narrow, by our tests.", "With spin–orbit coupling a gap in r²SCAN+rVV10 is usually too narrow, so it needn't be nearer the real one than the gap without."], "values": {"sites": {"Cs": {"Vzz_1e21_V_per_m2": -0.49, "asymmetry": 0.0, "isotope": "133Cs", "quadrupole_coupling_size_MHz": 0.041, "highest_NQR_line_MHz": 0.009}, "Rb": {"Vzz_1e21_V_per_m2": 0.149, "asymmetry": 0.0, "isotope": "87Rb", "quadrupole_coupling_size_MHz": 0.481, "highest_NQR_line_MHz": 0.24}, "I": {"Vzz_1e21_V_per_m2": -1.04, "asymmetry": 0.0, "isotope": "127I", "quadrupole_coupling_size_MHz": 17.4, "highest_NQR_line_MHz": 5.21}, "Br": {"Vzz_1e21_V_per_m2": 1.54, "asymmetry": 0.0, "Vzz_axis": "along c (towards a neighbouring Rb)", "isotope": "79Br", "quadrupole_coupling_size_MHz": 11.5, "highest_NQR_line_MHz": 5.77}}}, "structure": {"cell": {"a": 5.139, "c": 21.857}, "sites": [["Cs", "2a", 0, 0, 0], ["Rb", "4e", 0, 0, 0.3389], ["I", "4e", 0, 0, 0.1717], ["Br", "2b", 0, 0, 0.5]], "relaxed_in": "r²SCAN+rVV10", "starting_structure": "a calculated one, made by putting other elements into a structure from the Materials Project or the Crystallography Open Database and relaxing it with the learned potential PET-OMat"}, "ground_state": {"method": "r²SCAN+rVV10", "program": "dft", "energy_above_hull_meV_per_atom": 24, "magnetic_order": "none"}, "notes_on_the_results": {"notes": ["By Löwdin's projections, Br's p orbital along the axis of Vzz holds 1.89 electrons, and the two across it 1.84 each on average. These counts move charge from anions to cations, so they compare only between sites with like neighbours, and to about 0.03 electron. In our tests an imbalance of under 0.2 electron followed the gradient poorly."]}, "run_times": {"this_property": ["r²SCAN+rVV10 single point with electric field gradients (6 atoms, 128 k-points): 18 s on 4 vCPUs (Intel Xeon).", "r²SCAN+rVV10 single point (6 atoms, 128 k-points): 23 s on 4 vCPUs (Intel Xeon).", "Together these used 2.7 vCPU-minutes."]}}